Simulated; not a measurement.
{"formula": "TaNbO5", "space_group": "Cc", "property": "Seebeck coefficient against doping and temperature", "of": {"carriers": "holes"}, "method": {"name": "Boltzmann equation at a constant relaxation time, on r²SCAN's bands with spin–orbit coupling", "program": "The DFT code and BoltzTraP2 26.3.1", "known_error": "In our only tests with gaps over 1 eV in r²SCAN, on three oxides and TiCoSb, whose gaps reach 2.2 eV, it fell short of all 14 measured coefficients, typically by a third."}, "notes": ["BoltzTraP2 interpolated the bands from 268 k-points that symmetry leaves distinct, and misses further points near the edges by about 1 meV.", "Each mass is that of one parabolic band with as many holes and the same conductivity or Seebeck coefficient.", "The values without an axis are for grains of all orientations side by side. In so low a symmetry the axes are the conductivity's principal ones, which are found anew at each doping and temperature.", "While one sign of carrier conducts, the coefficient depends on how the relaxation time changes with energy, and not on its length. The second set of values has scattering in proportion to the density of states, which in doped crystals missed measurements by more, nearly always falling short, and sometimes had the wrong sign.", "Doping only moves the Fermi level in the static crystal's bands, which is crude at 10²¹ per cm³. Phonon drag and polarons are left out, and whether the crystal can be so doped or so heated isn't calculated.", "The remaining notes are on the crystal's structure and ground state.", "Another structure of this formula, one from our own calculations in space group P-1, lies 47 meV per atom below the crystal.", "In a wide-gap oxide of Ti, V, Nb, Ta, Mo or W, the gap in r²SCAN is typically 0 to 15% below the measured edge of absorption, by our tests."], "caution": "Some of these results are doubtful; see the notes after them.", "structure": {"cell": {"a": 8.301, "b": 6.425, "c": 7.726, "beta": 117.77}, "sites": [["Ta", "4a", 0, 0.0145, 0], ["Nb", "4a", 0.0032, 0.4426, 0.3179], ["O", "4a", 0.0026, 0.0965, 0.2367], ["O", "4a", 0.0305, 0.2961, 0.9322], ["O", "4a", 0.2405, 0.4505, 0.3386], ["O", "4a", 0.2679, 0.0347, 0.6163], ["O", "4a", 0.4852, 0.2049, 0.0181]], "relaxed_in": "r²SCAN", "starting_structure": "a calculated one from the Alexandria database"}, "values": {"net_doping_per_cm3": [1e+18, 1e+19, 1e+20, 1e+21], "seebeck_coefficient_microvolt_per_K": {"300 K": [660, 462, 273, 124], "600 K": [772, 574, 378, 193], "900 K": [822, 624, 426, 233]}, "seebeck_coefficient_with_scattering_by_density_of_states_microvolt_per_K": {"300 K": [572, 375, 185, 49], "600 K": [687, 489, 294, 126], "900 K": [757, 559, 363, 181]}, "seebeck_coefficient_by_axis_microvolt_per_K": {"best conducting": {"300 K": [652, 455, 266, 128], "600 K": [788, 590, 396, 218], "900 K": [847, 649, 451, 256]}, "second": {"300 K": [645, 448, 257, 103], "600 K": [750, 552, 355, 177], "900 K": [806, 608, 410, 220]}, "third": {"300 K": [694, 496, 306, 139], "600 K": [775, 576, 377, 172], "900 K": [800, 602, 404, 208]}}, "conductivity_over_relaxation_time_1e18_per_ohm_m_s": {"300 K": [0.0099, 0.099, 0.98, 8.8], "600 K": [0.0081, 0.081, 0.81, 7.5], "900 K": [0.0069, 0.069, 0.69, 6.5]}, "conductivity_over_relaxation_time_by_axis_1e18_per_ohm_m_s": {"best conducting": {"300 K": [0.012, 0.12, 1.1, 10], "600 K": [0.0095, 0.095, 0.95, 9.4], "900 K": [0.0091, 0.091, 0.91, 9.0]}, "second": {"300 K": [0.011, 0.11, 1.1, 8.4], "600 K": [0.0077, 0.077, 0.75, 6.5], "900 K": [0.0059, 0.059, 0.59, 5.4]}, "third": {"300 K": [0.0071, 0.071, 0.72, 7.6], "600 K": [0.0072, 0.072, 0.72, 6.5], "900 K": [0.0058, 0.058, 0.57, 5.3]}}, "fermi_level_below_the_valence_band_top_eV": {"300 K": [-0.13, -0.07, 0.0, 0.09], "600 K": [-0.33, -0.21, -0.09, 0.05], "900 K": [-0.55, -0.37, -0.19, 0.0]}, "conductivity_mass_in_electron_masses": {"300 K": [2.9, 2.9, 2.9, 3.2], "600 K": [3.5, 3.5, 3.5, 3.8], "900 K": [4.1, 4.1, 4.1, 4.3]}, "seebeck_mass_in_electron_masses": {"300 K": [3.6, 3.6, 3.8, 4.7], "600 K": [4.3, 4.3, 4.4, 4.5], "900 K": [4.3, 4.3, 4.3, 4.2]}, "highest_power_factor_over_relaxation_time_1e10_W_per_m_K2_s": {"300 K": 13, "600 K": 28, "900 K": 36}, "doping_at_that_power_factor_per_cm3": {"300 K": 1e+21, "600 K": 1e+21, "900 K": 1e+21}, "seebeck_coefficient_at_that_power_factor_microvolt_per_K": {"300 K": 126, "600 K": 193, "900 K": 233}, "gap_of_these_bands_eV": 3.31}, "ground_state": {"method": "r²SCAN", "program": "dft", "energy_above_hull_meV_per_atom": 50, "magnetic_order": "none"}, "notes_on_the_results": {"notes": ["The bands have a gap of 3.31 eV, against a gap of 3.31 eV without spin–orbit coupling.", "Within 0.3 eV of their top, the valence bands have maxima at Γ (one valley), at the zone-boundary point k = (0.5, 0.5, 0) (2 valleys, 0.07 eV lower) and at a point near k = (0.32, 0.25, 0) (4 valleys, 0.19 eV lower). Here k is in the reciprocal axes of the conventional cell. Valleys with a barrier of under 15 meV between them count as one.", "The highest power factor is sought among the dopings of 10¹⁷ to 10²¹ per cm³ that give the coefficient the carriers' own sign, and leave the Fermi level within 0.5 eV of the gap. At 600 and 900 K it is still rising at one of those limits."]}, "run_times": {"this_property": ["r²SCAN+SOC single point with band energies, 3 runs (14 atoms, 60 k-points): from 24 s (bands at 68 k-points) to 69 s (bands at 160 k-points) on 16 vCPUs (Intel Xeon), summing to 2.0 min.", "BoltzTraP2, band interpolation and Boltzmann transport (14 atoms, 26 bands, 268 irreducible k-points): 11 s on 4 vCPUs (AMD EPYC).", "BoltzTraP2, band interpolation and search for valleys (14 atoms, 26 bands, 268 irreducible k-points): 5 s on 4 vCPUs (AMD EPYC).", "Together these used 34 vCPU-minutes."]}}